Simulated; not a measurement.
{"formula": "Ca3Ce2TiAs6", "space_group": "C2/m", "property": "effective masses", "method": {"name": "r²SCAN without spin–orbit coupling or phonons, as the bare bands' conductivity masses, averaged over each edge's carriers at 300 K", "program": "The DFT code and BoltzTraP2 26.3.1", "known_error": "We have no test on f bands, whose masses depend strongly on the functional."}, "notes": ["A carrier's mass is the harmonic mean over directions.", "The distance to the next band is the least at one k-point, among the states within 0.1 eV of the edge.", "Coordinates of k are in the reciprocal axes of the conventional cell.", "The remaining notes are on the crystal's structure and ground state.", "r²SCAN leaves the 4f electron of trivalent Ce at the Fermi level, which can make an insulator a metal. A partly filled 4f shell has several states in r²SCAN, and a calculation can end in one that is up to 0.1 eV per atom above the lowest."], "caution": "Some of these results are doubtful; see the notes after them.", "values": {"electron_mass_mₑ": 1.8, "electron_masses_by_direction_mₑ": {"at 6° from [101]": 1.3, "along b": 1.8, "at 6° from [10−1]": 2.6}, "electron_density_of_states_mass_mₑ": 2.2, "effective_density_of_conduction_states_at_300_K_per_cm3": 8.2e+19, "conduction_bottom_at": "zone-boundary point k = (0, 1, 0)", "distance_to_the_next_conduction_band_eV": 0.03, "hole_mass_mₑ": 0.93, "hole_masses_by_direction_mₑ": {"along a": 0.81, "along b": 0.82, "normal to the ab plane": 1.3}, "hole_density_of_states_mass_mₑ": 1.5, "effective_density_of_valence_states_at_300_K_per_cm3": 4.6e+19, "valence_top_at": "Γ", "distance_to_the_next_valence_band_eV": 0.0}, "structure": {"cell": {"a": 7.117, "b": 12.336, "c": 7.197, "beta": 109.41}, "sites": [["Ca", "2a", 0, 0, 0], ["Ca", "4g", 0, 0.3297, 0], ["Ce", "4h", 0, 0.1661, 0.5], ["Ti", "2d", 0, 0.5, 0.5], ["As", "4i", 0.2642, 0, 0.727], ["As", "8j", 0.2319, 0.3434, 0.7267]], "relaxed_in": "r²SCAN", "starting_structure": "a calculated one from the Alexandria database"}, "ground_state": {"method": "r²SCAN", "program": "dft", "energy_above_hull_meV_per_atom": 39, "magnetic_order": "none"}, "notes_on_the_results": {"notes": ["Two bands meet at the valence top, to within 5 meV.", "The conduction band may be cerium's 4f, which r²SCAN misplaces.", "The remaining notes are on the crystal's structure and ground state.", "In r²SCAN, a gap as narrow as this crystal's is often half the real one, or less.", "Its Ce comes out tetravalent, with no moment, which is doubtful in a compound without N, O, F or Cl: in our tests Ce was trivalent in all 30 such compounds that had a gap and a measured structure, though most of their formulas ask for that. So the real crystal, if it exists, may have moments on Ce, and then a narrower gap or none, whatever the method's usual error."]}, "run_times": {"this_property": ["r²SCAN single point with band energies, 6 runs (12 atoms, 100 k-points): from 11 s (bands at 63 k-points) to 33 s (bands at 320 k-points) on 16 vCPUs (Intel Xeon), summing to 2.3 min.", "BoltzTraP2, band interpolation and Boltzmann transport (12 atoms, 15 bands, 708 irreducible k-points): 33 s on 4 vCPUs (Intel Xeon).", "Together these used 39 vCPU-minutes."]}}